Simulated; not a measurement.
{"formula": "TlGeCl2F", "space_group": "P2_1/m", "property": "orbital make-up of the electronic states", "method": {"name": "r²SCAN+rVV10, with Löwdin's projections of the states", "program": "our DFT code", "known_error": "In our tests on 61 crystals, our DFT code and VASP agreed within 0.05 eV on a centre and 1 point on a share nine times in ten, but another choice of orbitals often changes a share by 10 to 60% of itself, and typically moves a centre by 0.1 eV, or by 0.3 for an early metal's d and 0.7 for a metal's p."}, "notes": ["Our DFT code projects the states on free atoms' orbitals, made orthogonal by Löwdin's method, and our own script averages over energy, so counts and shares are approximate.", "A shell's centre is the mean energy of the middle 80% of its filled states, over all its element's atoms, and its marks are the means around their 10% and 90% points. Its count includes its share of the bonds, so a formally empty shell has one too.", "What a shell has below the lowest energy that is counted, as in the 2s bands of N, O and F, is left out, so its count can be short.", "Energies are from the valence-band top, and states are counted down to −12 eV, or −17 for Tl 6s and Ge 4s. A shell may have gaps between its marks, so its centre is a mean and needn't be a level. Weight in a distant band can pull a mark far out, and the centre too.", "The shares of the highest filled and the lowest empty state are means over any states that are degenerate with them. Those within 0.3 eV can differ, since a flatter band nearby can outweigh that state.", "The rest of the states lies in shells that aren't named, such as most elements' outer s, or in no orbital, as between the atoms.", "These states are calculated without spin–orbit coupling, which would split Tl 6p.", "The remaining notes are on the crystal's structure and ground state.", "Without spin–orbit coupling, the gap in r²SCAN+rVV10 of a halide of Tl or Pb is typically about 10% too narrow.", "With spin–orbit coupling a gap in r²SCAN+rVV10 is usually too narrow, so it needn't be nearer the real one than the gap without."], "values": {"filled_shells": {"Tl 6s": {"electrons_per_atom": 2.0, "centre_eV": -3.15, "lower_mark_eV": -4.9, "upper_mark_eV": -0.8}, "Tl 6p": {"electrons_per_atom": 0.5, "centre_eV": -2.7, "lower_mark_eV": -4.8, "upper_mark_eV": -0.9}, "Ge 4s": {"electrons_per_atom": 1.7, "centre_eV": -5.05, "lower_mark_eV": -9.2, "upper_mark_eV": -0.3}, "Ge 4p": {"electrons_per_atom": 1.2, "centre_eV": -3.08, "lower_mark_eV": -4.6, "upper_mark_eV": -0.4}, "Cl 3p": {"electrons_per_atom": 5.4, "centre_eV": -2.42, "lower_mark_eV": -4.6, "upper_mark_eV": -0.9}, "F 2p": {"electrons_per_atom": 5.6, "centre_eV": -4.05, "lower_mark_eV": -6.4, "upper_mark_eV": -2.4}}, "shares_within_0.3_eV_of_the_valence_band_top_percent": {"Cl 3p": 43, "Ge 4s": 24, "Tl 6s": 12, "Ge 4p": 11, "F 2p": 6, "Tl 6p": 3, "the rest": 1}, "shares_within_0.3_eV_of_the_conduction_band_bottom_percent": {"Tl 6p": 46, "Ge 4p": 29, "Cl 3p": 5, "Ge 4s": 3, "F 2p": 2, "Tl 6s": 1, "the rest": 13}, "shares_of_the_highest_filled_state_percent": {"Cl 3p": 45, "Ge 4s": 24, "Tl 6s": 13, "Ge 4p": 7, "F 2p": 7, "Tl 6p": 3, "the rest": 1}, "shares_of_the_lowest_empty_state_percent": {"Tl 6p": 50, "Ge 4p": 24, "Ge 4s": 5, "Cl 3p": 3, "F 2p": 1, "the rest": 16}}, "structure": {"cell": {"a": 5.156, "b": 7.414, "c": 7.767, "beta": 112.08}, "sites": [["Tl", "2e", 0.1407, 0.25, 0.2996], ["Ge", "2e", 0.5051, 0.25, 0.9154], ["Cl", "4f", 0.3608, 0.0173, 0.6914], ["F", "2e", 0.1742, 0.25, 0.9463]], "relaxed_in": "r²SCAN+rVV10", "starting_structure": "a calculated one, made by putting other elements into a structure from the Materials Project or the Crystallography Open Database and relaxing it with the learned potential PET-OMat"}, "ground_state": {"method": "r²SCAN+rVV10", "program": "our DFT code", "energy_above_hull_meV_per_atom": 65, "magnetic_order": "none"}, "run_times": {"this_property": ["Our DFT code, r²SCAN+rVV10 single point with density of states (10 atoms, 80 k-points, 704-point k-mesh for the density of states): 27 s on 16 vCPUs (Intel Xeon)."]}}